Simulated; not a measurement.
{"formula": "NaMnBO3", "space_group": "C2/c", "property": "relaxed structure and formation energy", "method": {"name": "r²SCAN+U (U = 1.7 eV on Mn)", "program": "dft", "known_error": "On oxides and halides with a U in our tests, it missed measured formation enthalpies by 0.03 eV per atom and volumes by 1% on average. Its competing phases and elements may have used any of our builds. Put on one zero, their energies agreed within 0.13 meV per atom in nine of ten, but about one magnetic run in fifty ended in another state."}, "notes": ["A learned potential took the relaxation's first steps, and DFT finished it. No distortion of lower symmetry was looked for, except any that an order of spins or orbitals brings, so the crystal may be unstable against one.", "The hull is built from a list of measured and predicted phases of these elements, in the same method. Most of those were relaxed by a learned potential and then loosely by DFT, which in a few left the potential's cell as it was.", "The energies of the metals with a U, and of O₂, F₂ and Cl₂, each have a shift that is fitted to measured formation enthalpies.", "A label such as O1 counts that element's sites, in the structure's order.", "The formation energy is relative to bcc Na, Mn's fitted energy, α-rhombohedral B and O₂'s fitted energy.", "Its gap is called direct or indirect in the zone of the magnetic cell, which is twice as large as the crystal's primitive cell and folds its bands.", "In our tests on oxides of divalent Mn or Ni, the gap in r²SCAN with a U was mostly too narrow, by up to 1.8 eV.", "r²SCAN+U can choose the wrong magnetic order, or give one to a crystal that really has none."], "values": {"formation_energy_eV_per_atom": -2.314, "energy_above_hull_meV_per_atom": 16, "band_gap_eV": 3.35, "gap_is_direct": true, "least_direct_gap_eV": 3.35, "density_g_per_cm3": 3.51, "volume_Å3_per_atom": 10.78, "magnetic_order": "antiferromagnetic", "kind_of_order_is_decided_in_this_method": true, "net_moment_μB_per_formula_unit": 0.0, "dimensions_of_bonding": 3, "is_polar": false, "nearest_neighbours_Å": {"B–O": 1.38, "Mn–O": 2.15, "Na–O": 2.54}, "neighbours": {"Na": "10 O (8 at 2.54 to 2.65 and 2 at 3.22 Å) [2 more O at 3.65 Å]", "Mn": "6 O (2 at 2.15, 2 at 2.17 and 2 at 2.22 Å) [MnO₆ octahedron, angles 80 to 100°]", "B": "3 O at 1.38 Å", "O1": "1 B at 1.38 Å, 2 Mn at 2.15 Å and 4 Na (2 at 2.54 and 2 at 3.22 Å)", "O2": "1 B at 1.38 Å, 2 Mn at 2.17 and 2.22 Å and 3 Na (1 at 2.60, 1 at 2.62 and 1 at 2.65 Å)"}, "shortest_distances_of_other_pairs_Å": {"Mn–Mn": 2.89, "Na–B": 2.89, "Na–Mn": 3.05, "Na–Na": 3.77}, "lowest_mixture_of_other_formulas": [{"formula": "NaBO2", "space_group": "R-3c", "share_of_atoms": 0.667, "formation_energy_eV_per_atom": -2.509, "structure_is_from": "the Materials Project"}, {"formula": "MnO", "space_group": "Fm-3m", "share_of_atoms": 0.333, "formation_energy_eV_per_atom": -1.97, "structure_is_from": "the Materials Project"}], "energy_above_that_mixture_meV_per_atom": 16}, "structure": {"cell": {"a": 5.081, "b": 8.997, "c": 5.775, "beta": 101.53}, "sites": [["Na", "4e", 0, 0.3351, 0.25], ["Mn", "4a", 0, 0, 0], ["B", "4e", 0, 0.6694, 0.25], ["O", "4e", 0, 0.8228, 0.25], ["O", "8f", 0.214, 0.406, 0.6933]], "relaxed_in": "r²SCAN+U (U = 1.7 eV on Mn)", "before_relaxation": {"source": "a calculated one from the Materials Project", "space_group": "C2/c", "cell": {"a": 5.172, "b": 9.071, "c": 5.878, "beta": 99.32}, "sites": [["Na", "4e", 0, 0.3355, 0.25], ["Mn", "4a", 0, 0, 0], ["B", "4e", 0, 0.6673, 0.25], ["O", "4e", 0, 0.8204, 0.25], ["O", "8f", 0.2185, 0.4088, 0.704]]}}, "notes_on_the_results": {"notes": ["Through its 10 O, Na shares faces with 2 Na and 4 Mn, edges with 4 Na, 2 Mn and 5 B, and corners with 8 Na and 4 Mn. Through its 6 O, Mn shares faces with 4 Na and 2 Mn, edges with 2 Na, and corners with 4 Na and 6 B. Through its 3 O, B shares edges with 5 Na, and corners with 6 Mn.", "Another structure of this formula, one from the Materials Project in space group P-1, lies 1 meV per atom above the crystal, which counts as a tie, and has nearly the same volume.", "Occupations of the d shells' natural orbitals, out of 1 for each spin, with U = 1.7 eV on Mn: Mn, majority 1.00 × 2, 0.99 × 3 and minority 0.09, 0.08, 0.03 × 3."]}, "run_times": {"relaxation_and_ground_state": ["r²SCAN+U single point, 2 runs (12 atoms, spin-polarised): 13 s (80 k-points) and 36 s (360 k-points) on 4 vCPUs (AMD EPYC).", "r²SCAN+U relaxation (12 atoms, 80 k-points, spin-polarised, 6 steps): 13 s on 4 vCPUs (Intel Xeon 6975P-C).", "r²SCAN+U single point, 9 runs (spin-polarised, light settings): from 8 s (12 atoms, 80 k-points) to 19 s (24 atoms, 40 k-points) on 4 vCPUs (Intel Xeon), summing to 1.9 min.", "r²SCAN+U single point, 5 runs (spin-polarised): from 4 s (24 atoms, 40 k-points, light settings) to 14 s (24 atoms, 168 k-points) on 16 vCPUs (Intel Xeon), summing to 48 s.", "r²SCAN+U relaxation (24 atoms, 40 k-points, spin-polarised, 6 steps): 14 s on 16 vCPUs (Intel Xeon).", "r²SCAN+U single point with band energies, 2 runs (24 atoms, 168 k-points, spin-polarised): 16 s (bands at 5 k-points) and 26 s (bands at 100 k-points) on 16 vCPUs (Intel Xeon).", "Together these used 40 vCPU-minutes."]}}